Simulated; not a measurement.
{"formula": "PbSe", "space_group": "P6_3mc", "property": "Seebeck coefficient against doping and temperature", "of": {"carriers": "electrons"}, "method": {"name": "Boltzmann equation at a constant relaxation time, on HSE06's bands with spin–orbit coupling, as our own script fitted them to its levels and r²SCAN's", "program": "The DFT code and BoltzTraP2 26.3.1", "known_error": "In our tests on five undoped semimetals at 300 K, it had the wrong sign in two, and missed the measured coefficients by 8 to 79 μV/K, while it gave another, Fe₂VAl, a false gap of about 1 eV. In later tests with the DFT code on ScAs and WSi₂, whose bands overlap by over 1 eV, it had the right signs, and missed their small coefficients by up to 7 μV/K. In our tests on 16 doped crystals with gaps under 1 eV in r²SCAN, it missed 66 measured coefficients by 20 μV/K in the median, and nine in ten by under 70."}, "notes": ["BoltzTraP2 interpolated the bands from 241 k-points that symmetry leaves distinct, and misses further points near the edges by about 3 meV.", "Each mass is that of one parabolic band with as many electrons and the same conductivity or Seebeck coefficient. Those are of the electrons alone, and count the undoped crystal's own among them.", "The values without an axis are for grains of all orientations side by side.", "While one sign of carrier conducts, the coefficient depends on how the relaxation time changes with energy, and not on its length. The second set of values has scattering in proportion to the density of states, which in doped crystals missed measurements by more, nearly always falling short, and sometimes had the wrong sign.", "The highest power factor is sought among the dopings of 10¹⁷ to 10²¹ per cm³ that give the coefficient the carriers' own sign, and leave the Fermi level within 0.5 eV of the gap.", "Doping only moves the Fermi level in the static crystal's bands, which is crude at 10²¹ per cm³. Phonon drag and polarons are left out, and whether the crystal can be so doped or so heated isn't calculated.", "The remaining notes are on the crystal's structure and ground state.", "Without spin–orbit coupling, the gap in r²SCAN+rVV10 of a compound of Pb, Bi or Po can be far wider than the real one, as it is in PbTe and Bi₂Te₃.", "With spin–orbit coupling a gap in r²SCAN+rVV10 is usually too narrow, so it needn't be nearer the real one than the gap without."], "caution": "Some of these results are doubtful; see the notes after them.", "values": {"net_doping_per_cm3": [1e+18, 1e+19, 1e+20, 1e+21], "seebeck_coefficient_microvolt_per_K": {"300 K": [-172, -240, -92, -25], "600 K": [-41, -192, -158, -51], "900 K": [-44, -101, -191, -77]}, "seebeck_coefficient_with_scattering_by_density_of_states_microvolt_per_K": {"300 K": [170, -137, -55, -4], "600 K": [107, 77, -87, -10], "900 K": [58, 54, -60, -19]}, "seebeck_coefficient_by_axis_microvolt_per_K": {"a": {"300 K": [-156, -239, -93, -26], "600 K": [-35, -187, -158, -52], "900 K": [-50, -105, -192, -78]}, "c": {"300 K": [-194, -240, -92, -24], "600 K": [-48, -199, -157, -50], "900 K": [-37, -96, -190, -76]}}, "conductivity_over_relaxation_time_1e18_per_ohm_m_s": {"300 K": [0.28, 1.6, 14, 96], "600 K": [1.7, 2.2, 14, 95], "900 K": [4.3, 4.6, 13, 92]}, "conductivity_over_relaxation_time_by_axis_1e18_per_ohm_m_s": {"a": {"300 K": [0.25, 1.3, 12, 84], "600 K": [1.5, 1.9, 12, 82], "900 K": [3.7, 3.9, 11, 80]}, "c": {"300 K": [0.35, 2.0, 19, 120], "600 K": [2.1, 2.8, 18, 120], "900 K": [5.6, 5.9, 17, 120]}}, "undoped_seebeck_coefficient_microvolt_per_K": {"300 K": 60, "600 K": -18, "900 K": -37}, "undoped_seebeck_coefficient_with_scattering_by_density_of_states_microvolt_per_K": {"300 K": 219, "600 K": 105, "900 K": 58}, "undoped_seebeck_coefficient_by_axis_microvolt_per_K": {"a": {"300 K": 75, "600 K": -13, "900 K": -43}, "c": {"300 K": 37, "600 K": -24, "900 K": -30}}, "undoped_conductivity_over_relaxation_time_1e18_per_ohm_m_s": {"300 K": 0.28, "600 K": 1.7, "900 K": 4.3}, "undoped_conductivity_over_relaxation_time_by_axis_1e18_per_ohm_m_s": {"a": {"300 K": 0.25, "600 K": 1.5, "900 K": 3.7}, "c": {"300 K": 0.33, "600 K": 2.1, "900 K": 5.6}}, "undoped_carriers_of_each_sign_per_cm3": {"300 K": 5.1e+17, "600 K": 4.7e+18, "900 K": 1.6e+19}, "fermi_level_above_the_conduction_band_bottom_eV": {"300 K": [-0.05, 0.01, 0.11, 0.42], "600 K": [-0.1, -0.05, 0.09, 0.41], "900 K": [-0.11, -0.09, 0.05, 0.4]}, "conductivity_mass_in_electron_masses": {"300 K": [0.18, 0.18, 0.19, 0.29], "600 K": [0.2, 0.2, 0.21, 0.3], "900 K": [0.22, 0.22, 0.23, 0.31]}, "seebeck_mass_in_electron_masses": {"300 K": [0.63, 0.65, 0.71, 0.84], "600 K": [0.69, 0.7, 0.72, 0.86], "900 K": [0.73, 0.73, 0.74, 0.89]}, "highest_power_factor_over_relaxation_time_1e10_W_per_m_K2_s": {"300 K": 13, "600 K": 34, "900 K": 60}, "doping_at_that_power_factor_per_cm3": {"300 K": 5e+19, "600 K": 1e+20, "900 K": 3e+20}, "seebeck_coefficient_at_that_power_factor_microvolt_per_K": {"300 K": -127, "600 K": -136, "900 K": -127}, "gap_of_these_bands_eV": 0.11}, "structure": {"cell": {"a": 4.233, "c": 7.626}, "sites": [["Pb", "2a", 0, 0, 0], ["Se", "2b", "1/3", "2/3", 0.2242]], "relaxed_in": "r²SCAN+rVV10", "starting_structure": "a calculated one from the Alexandria database"}, "ground_state": {"method": "r²SCAN+rVV10", "program": "dft", "energy_above_hull_meV_per_atom": 56, "magnetic_order": "none"}, "notes_on_the_results": {"notes": ["The bands are r²SCAN's, corrected by a fit to HSE06's own levels at 44 k-points. Near the edges the fit misses a point that is left out of it by about 2 meV, on average.", "The bands have a gap of 0.11 eV, against a gap of 0.06 eV in r²SCAN with spin–orbit coupling. A narrow gap or an overlap can change much with the method, and these results with it.", "Within 0.3 eV of their bottom, the conduction bands have minima at M (3 valleys), at H (2 valleys, 0.04 eV higher) and at a point near k = (0.05, 0, 0) (one valley, in one spin–orbit branch, 0.06 eV higher). Here k is in the reciprocal axes of the conventional cell. Valleys with a barrier of under 15 meV between them count as one. Where the coupling parts the spins, a valley that is named for a point may lie beside it.", "The undoped crystal's own electrons and holes change the coefficient by 10 μV/K or more up to 10¹⁸ per cm³ at 300 K, up to 10¹⁹ at 600 K and up to 10²⁰ at 900 K, and the second set's often at heavier doping and lower temperature too. Those values hang on the gap, and on giving electrons and holes the same relaxation time.", "The undoped values hang on the gap, and the coefficient above all on the assumption that electrons and holes have the same relaxation time. At 600 and 900 K the two sets disagree even in its sign, so the bands alone don't settle it.", "The remaining notes are on the crystal's structure and ground state.", "The crystal lies 56 meV per atom above another structure of this formula, a measured one (COD 9011360) in space group Fm-3m."]}, "run_times": {"this_property": ["r²SCAN single point, 2 runs (4 atoms): 5 s (108 k-points) and 12 s (405 k-points) on 4 vCPUs (Intel Xeon).", "r²SCAN single point with band energies, 4 runs (4 atoms, 256 k-points): from 11 s (bands at 10 k-points) to 26 s (bands at 110 k-points) on 4 vCPUs (Intel Xeon), summing to 64 s.", "r²SCAN+SOC single point with band energies, 3 runs (4 atoms, 196 k-points): from 19 s (bands at 10 k-points) to 27 s (bands at 36 k-points) on 4 vCPUs (Intel Xeon), summing to 71 s.", "r²SCAN+SOC single point with band energies, 2 runs (4 atoms, 196 k-points): 6 s (bands at 116 k-points) and 23 s (bands at 103 k-points) on 16 vCPUs.", "Gaussian-process model of a hybrid's correction to the bands, 3 runs: 1 s each on 4 vCPUs (AMD EPYC), summing to 3 s.", "HSE06+SOC single point with band energies, 2 runs (4 atoms, 75 k-points, light settings): 46 s (bands at 15 k-points) and 2.4 min (bands at 19 k-points) on 16 vCPUs.", "BoltzTraP2, band interpolation and Boltzmann transport (4 atoms, 8 bands, 241 irreducible k-points): 12 s on 4 vCPUs (AMD EPYC).", "BoltzTraP2, band interpolation and search for valleys (4 atoms, 8 bands, 241 irreducible k-points): 9 s on 4 vCPUs (AMD EPYC).", "Together these used 69 vCPU-minutes."]}}